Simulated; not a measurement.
{"formula": "In4CrCl7", "space_group": "C2/m", "property": "plasma frequency and Fermi velocity", "method": {"name": "r²SCAN+U+rVV10 (U = 1 eV on Cr)", "program": "The DFT code and BoltzTraP2 26.3.1", "known_error": "In our tests on 28 metals, its plasma frequencies missed the measured ones by 13% in the median and were mostly too high, most of all in the magnets Fe and FeSn, at 1.7 and 2.6 times the measured."}, "notes": ["BoltzTraP2 interpolated the bands from 494 irreducible k-points. The sums over the Fermi surface are at 300 K, without spin–orbit coupling. The plasma frequency is Drude's, unscreened. All electrons are taken to have one mean free path λ, which isn't calculated. Correlations that make electrons heavier are left out.", "These figures depend on the U, and this method can leave a real Mott insulator metallic.", "These are the figures of the magnetic order that is given, and can change much with that order.", "The remaining notes are on the crystal's structure and ground state.", "r²SCAN+U+rVV10 can choose the wrong magnetic order, or give one to a crystal that really has none."], "caution": "Some of these results are doubtful; see the notes after them.", "structure": {"cell": {"a": 19.324, "b": 4.951, "c": 6.829, "beta": 105.74}, "sites": [["In", "4i", 0.3131, 0, 0.7902], ["In", "4i", 0.4234, 0, 0.3712], ["Cr", "2a", 0, 0, 0], ["Cl", "2b", 0, 0.5, 0], ["Cl", "4i", 0.083, 0, 0.3299], ["Cl", "4i", 0.1014, 0, 0.857], ["Cl", "4i", 0.282, 0, 0.3405]], "relaxed_in": "r²SCAN+U+rVV10 (U = 1 eV on Cr)", "starting_structure": "a calculated one from the Alexandria database"}, "values": {"plasma_frequency_eV": 1.46, "rms_fermi_velocity_1e5_m_per_s": 2.85, "resistivity_times_mean_free_path_1e-16_ohm_m2": 81.1, "lowest_plasma_frequency_eV": 0.32, "highest_plasma_frequency_eV": 2.46, "resistivity_times_mean_free_path_along_best_axis_1e-16_ohm_m2": 29.6, "resistivity_times_mean_free_path_along_worst_axis_1e-16_ohm_m2": null, "spin_polarisation_of_current_percent": 72}, "ground_state": {"method": "r²SCAN+U+rVV10", "program": "dft", "energy_above_hull_meV_per_atom": 49, "magnetic_order": "ferromagnetic", "kind_of_order_is_decided_in_this_method": false}, "notes_on_the_results": {"notes": ["The plasma frequency is 2.46 eV along b, 0.46 at 20° from [101] and 0.32 at 25° from c, with a root mean square of 1.46.", "The resistivity times λ is 29.6 × 10⁻¹⁶ Ω m² along b, 433 at 19° from [101] and 1100 at 24° from c, with a harmonic mean of 81.1. A product of over 999 isn't given as a value, since it is only rough, and the k-mesh's noise can make it far too low.", "The mean plasma frequency is 1.35 eV for the majority spin and 0.54 eV for the minority spin, which add in squares. In these sums the two spins have 0.12 and 0.14 states per eV and atom, with root-mean-square velocities of 3.88 and 1.45 × 10⁵ m/s. With one relaxation time, the current's spin polarisation is 72%, in favour of the majority spin.", "Its free electrons move almost only along one direction. Such a metal often opens a gap by a Peierls distortion, which needs a larger cell or less symmetry than the relaxation allows.", "The remaining notes are on the crystal's structure and ground state.", "The magnetic order is undecided, since the lowest states are too close to rank with confidence.", "The crystal comes out as a metal with its U, which suits insulators: a U favours moments, and an order of charges or orbitals that would open a gap can be missed."]}, "run_times": {"this_property": ["r²SCAN+U+rVV10 single point with band energies, 5 runs (12 atoms, 288 k-points, spin-polarised): from 47 s (bands at 69 k-points) to 2.3 min (bands at 320 k-points) on 16 vCPUs (Intel Xeon), summing to 6.2 min.", "BoltzTraP2, band interpolation and Boltzmann transport, 3 runs (12 atoms, 3 bands): from 2 s (69 irreducible k-points) to 3 s (494 irreducible k-points) on 4 vCPUs (Intel Xeon), summing to 7 s.", "Together these used 99 vCPU-minutes."]}}